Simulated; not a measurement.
{"formula": "Sr5NbN5", "space_group": "Pbcm", "property": "electric field gradients and quadrupole couplings", "method": {"name": "r²SCAN", "program": "dft", "known_error": "In our tests on 74 crystals, 83 quadrupole couplings of various elements lay typically 10% from the measured ones, and within 25% four times in five, though small ones can be far off."}, "notes": ["The gradients are for atoms at rest. Vzz is the tensor's principal value of largest size. A coupling is the size of eQVzz/h, for the isotope's tabulated quadrupole moment Q (Stone, IAEA, INDC(NDS)-0833, 2021). A site's number counts its element's sites in the structure's order.", "The remaining notes are on the crystal's structure and ground state.", "The gap in r²SCAN is typically 20 to 30% too narrow, by our tests."], "caution": "Some of these results are doubtful; see the notes after them.", "structure": {"cell": {"a": 6.456, "b": 17.898, "c": 7.289}, "sites": [["Sr", "4c", 0.0412, 0.25, 0], ["Sr", "4d", 0.1855, 0.0805, 0.25], ["Sr", "4d", 0.495, 0.735, 0.25], ["Sr", "8e", 0.2913, 0.5753, 0.0065], ["Nb", "4d", 0.2783, 0.4069, 0.25], ["N", "4d", -0.0034, 0.4482, 0.25], ["N", "4d", 0.1423, 0.6761, 0.25], ["N", "4d", 0.4746, 0.489, 0.25], ["N", "8e", 0.352, 0.1539, 0.5317]], "relaxed_in": "r²SCAN", "starting_structure": "a measured one from the Crystallography Open Database"}, "values": {"sites": {"Sr1": {"Vzz_1e21_V_per_m2": 13.4, "asymmetry": 0.67, "isotope": "87Sr", "quadrupole_coupling_size_MHz": 99.1, "highest_NQR_line_MHz": 15.9}, "Sr2": {"Vzz_1e21_V_per_m2": 5.78, "asymmetry": 0.95, "isotope": "87Sr", "quadrupole_coupling_size_MHz": 42.7, "highest_NQR_line_MHz": 6.56}, "Sr3": {"Vzz_1e21_V_per_m2": 10.1, "asymmetry": 0.7, "isotope": "87Sr", "quadrupole_coupling_size_MHz": 74.4, "highest_NQR_line_MHz": 11.9}, "Sr4": {"Vzz_1e21_V_per_m2": 8.29, "asymmetry": 0.4, "isotope": "87Sr", "quadrupole_coupling_size_MHz": 61.1, "highest_NQR_line_MHz": 10.1}, "Nb": {"Vzz_1e21_V_per_m2": -6.05, "asymmetry": 0.45, "Vzz_axis": "towards a neighbouring N", "isotope": "93Nb", "quadrupole_coupling_size_MHz": 46.8, "highest_NQR_line_MHz": 7.67}, "N1": {"Vzz_1e21_V_per_m2": -3.86, "asymmetry": 0.22, "isotope": "14N", "quadrupole_coupling_size_MHz": 1.91, "highest_NQR_line_MHz": 1.54}, "N2": {"Vzz_1e21_V_per_m2": -1.33, "asymmetry": 0.94, "isotope": "14N", "quadrupole_coupling_size_MHz": 0.658, "highest_NQR_line_MHz": 0.649}, "N3": {"Vzz_1e21_V_per_m2": -1.06, "asymmetry": 0.52, "isotope": "14N", "quadrupole_coupling_size_MHz": 0.524, "highest_NQR_line_MHz": 0.462}, "N4": {"Vzz_1e21_V_per_m2": -1.61, "asymmetry": 0.21, "isotope": "14N", "quadrupole_coupling_size_MHz": 0.798, "highest_NQR_line_MHz": 0.64}}}, "ground_state": {"method": "r²SCAN", "program": "dft", "energy_above_hull_meV_per_atom": 0, "magnetic_order": "none"}, "notes_on_the_results": {"notes": ["By Löwdin's projections, Nb's d orbitals hold 3.63 electrons, and dxy + dx²−y² − (dxz + dyz)/2 − dz² is −0.04, with z along the axis of Vzz. These counts move charge from anions to cations, so they compare only between sites with like neighbours, and to about 0.03 electron. A positive imbalance makes Vzz more positive, but uneven p orbitals, which aren't counted, often outweigh it.", "Where the asymmetry is near 1, Vzz's sign and axis say little."]}, "run_times": {"this_property": ["r²SCAN single point with electric field gradients (44 atoms, 60 k-points): 19 s on 16 vCPUs (AMD EPYC).", "r²SCAN single point (44 atoms, 60 k-points): 33 s on 16 vCPUs (AMD EPYC).", "Together these used 14 vCPU-minutes."]}}